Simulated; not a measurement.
{"formula": "Y3.75Lu1.25Ge3", "space_group": "P6_3/mcm", "property": "random alloy", "of": {"alloy": "(Y1-xLux)5Ge3", "x": 0.25}, "method": {"name": "r²SCAN on a special quasirandom cell of 64 atoms, at 0 K and without the entropy of mixing", "program": "The DFT code, and icet 4.0 for the arrangement", "known_error": "We have no test on such alloys, and in our tests on eight alloys of two metals, the mixing energy missed the measured or fitted one by 17 meV per atom on average, and by 48 in Cu–Au."}, "notes": ["Neither end member was found to have moments, and the cell was calculated without spin.", "Lu is spread evenly over 2 kinds of site, though real atoms may prefer one.", "The formation energy is relative to hcp Y (ferromagnetic in r²SCAN, unlike the real metal; the moments lower that metal by about 40 meV per Y atom), hcp Lu (ferromagnetic in r²SCAN, unlike the real metal; the moments lower that metal by about 25 meV per Lu atom) and diamond Ge."], "values": {"mixing_energy_meV_per_atom": 5.3, "interaction_parameter_eV_per_shared_site": 0.045, "formation_energy_eV_per_atom": -0.908, "density_g_per_cm3": 6.5, "volume_Å3_per_atom": 24.58, "volume_above_vegards_law_percent": 0.1}, "structure": {"cell": {"a": 8.435, "c": 6.383}, "sites": [[{"Y": 0.75, "Lu": 0.25}, "4d", "1/3", "2/3", 0], [{"Y": 0.75, "Lu": 0.25}, "6g", 0.2425, 0, 0.25], ["Ge", "6g", 0.6068, 0, 0.25]], "relaxed_in": "r²SCAN", "starting_structure": "one between the relaxed Y5Ge3 and Lu5Ge3, both begun in the structure of Y5Ge3, which is a calculated one from the Materials Project"}, "ground_state": {"method": "r²SCAN", "program": "dft", "energy_above_hull_meV_per_atom": 5}, "notes_on_the_results": {"notes": ["The mixing energy takes the end members on the cell's own k-points, and would be 5.2 meV per atom with them on their usual meshes. In our tests on small cells of metals, the k-points left errors of up to 4 meV per atom in the mixing energy.", "The structure is the supercell's average, in Y5Ge3's symmetry, and the atoms lie up to 0.07 Å from its sites. A learned potential took the relaxation's first steps, and DFT finished it."]}, "run_times": {"this_property": ["r²SCAN single point, 11 runs: from 9 s (16 atoms, 150 k-points, light settings) to 6.8 min (32 atoms, 75 k-points, spin-polarised, light settings) on 4 vCPUs, summing to 13 min.", "r²SCAN relaxation (16 atoms, 150 k-points, 4 steps): 14 s on 4 vCPUs (AMD EPYC 9R45).", "r²SCAN single point with band energies (16 atoms, 150 k-points, bands at 68 k-points): 26 s on 4 vCPUs (Intel Xeon 6975P-C).", "The learned potential PET-MAD, first guess at the structure, which DFT may not use (16 atoms): 7 s on 4 vCPUs (AMD EPYC).", "r²SCAN single point, 10 runs (16 atoms): from 29 s (150 k-points, light settings) to 4.2 min (288 k-points) on 4 vCPUs, summing to 16 min.", "r²SCAN single point, 4 runs: from 24 s (16 atoms, 150 k-points, spin-polarised, light settings) to 9.3 min (64 atoms, 72 k-points) on 16 vCPUs (Intel Xeon), summing to 11 min.", "r²SCAN relaxation, 2 runs (5 steps): 23 s (16 atoms, 150 k-points) and 4.9 min (64 atoms, 36 k-points) on 16 vCPUs (Intel Xeon).", "r²SCAN single point with band energies (16 atoms, 175 k-points, bands at 78 k-points): 26 s on 16 vCPUs (Intel Xeon).", "The learned potential PET-MAD, relaxations of the shaken end members, with the choice of their supercell, 2 runs: 20 s (64 atoms) and 24 s (80 atoms) on 4 vCPUs (AMD EPYC).", "HSE06 single point with band energies (16 atoms, 80 k-points, bands at 8 k-points): 1.9 min on 16 vCPUs (Intel Xeon).", "HSE06 single point with band energies (16 atoms, 80 k-points, bands at 8 k-points): 90 s on 32 vCPUs (Intel Xeon).", "icet and the learned potential PET-MAD, search for a special quasirandom structure, and its relaxation to start DFT from (64 atoms): 19 s on 4 vCPUs (AMD EPYC).", "Together these used 7.8 vCPU-hours.", "Its runs, timed or not, include those on its pure end members."]}}